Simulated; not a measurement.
{"title": "On fluorinated β-Ga₂O₃(010), with 11.6 F per nm², SiH₄ hands one H to one Ga atom, and leaves with one of the surface's halogen atoms", "sort": "barrier of a ligand exchange", "process": "A model of a step in thermal atomic layer etching. Materials and reagents are varied systematically, so this pair needn't be a known or workable etch.", "equation": "F* + SiH₄ → H* + SiH₃F", "notation": "A star marks what is bound to the surface. Each gas is the one written molecule, though some would condense or form dimers, as those of Al and Ga do strongly.", "surface": "fluorinated β-Ga₂O₃(010), with 11.6 F per nm². The reacting atom is one of the top Ga atoms, chosen for its bonds to F. It starts with 3 F and 2 O as neighbours, of which no F is terminal. Only paths that hand the ligand to that atom were searched.", "series": [{"series": "On fluorides and fluorinated surfaces, SiH₄ hands one H to a metal atom, and leaves with one of the surface's halogen atoms", "what_changes": "the surface", "here": "fluorinated β-Ga₂O₃(010), with 11.6 F per nm²"}, {"series": "On fluorinated β-Ga₂O₃(010), with 11.6 F per nm², a reagent hands one H to one Ga atom, and leaves with one of the surface's halogen atoms", "what_changes": "the reagent", "here": "SiH₄"}, {"series": "On fluorinated β-Ga₂O₃(010), with 11.6 F per nm², SiL₄ hands one L to one Ga atom, and leaves with one of the surface's halogen atoms", "what_changes": "the ligand L", "here": "H"}], "method": {"slab": "The slab was cut from the bulk crystal, with 6 planes, of which the lowest 2 are held. Some of the top layer's O were each exchanged for two F, at places that were sought with the learned potential PET-MAD and ranked in r²SCAN+rVV10. Its back has the same ending, which is held too. For this record DFT relaxed all but the 48 held atoms of the slab's 136 (Ga₄₈O₅₆F₃₂), in a periodic cell of 11.59 by 12.21 Å at 104° (1.37 nm²) that is 27.5 Å high.", "dft": "Plane-wave PAW DFT, with a cutoff of 570 eV (around which the plane waves fade out), the Γ point alone, Gaussian smearing of 0.02 eV and a dipole correction. Each gas is one molecule in a box, at the same cutoff. Structures were converged on r²SCAN+rVV10's own forces, to 0.03 eV/Å unless a doubt says otherwise, by our optimiser, in which a learned potential only chooses the next point. Each energy is then a single point with a search for lower electronic states, magnetic ones included. The values in HSE06-D3(BJ), rev-vdW-DF2, RPBE and ωB97M-V are such single points on r²SCAN+rVV10's structures, and not those methods' own minima or saddles. RPBE has no dispersion term, so can put a state that dispersion binds, as it does a large adsorbed molecule, far too high.", "search": "Paths were searched with the potential PET-MAD (PET-MAD-S 1.6, learned from r²SCAN without spin), with D3(BJ) added. From 64 choices of reacting atoms it relaxed 202 poses with the bonds half made, tried to climb from 33 of them to saddles, and drove the bonds from 20 other starts, and found 36 paths, repeats included. The choices were of these sorts: Si goes to a terminal F that isn't bonded to that Ga atom; Si goes to a bridging F of the same Ga atom; Si goes to a bridging F that isn't bonded to that Ga atom. 5 of the lowest paths were then tried in DFT. The record gives one that runs downhill from the gas if there is one, and otherwise the lowest, preferring those without side reactions. Each saddle has a negative curvature in DFT, and was followed down on both sides. A lower path, or another reaction altogether, may exist. Any barrier between the gas and the path's start wasn't searched for in DFT. Where a path's products lie above its saddle, it was ranked mostly by their energy in the potential. The potential also searched for deeper bound states, from about 30 starts in which the ligand had already passed. In r²SCAN+rVV10, none had a rise to the products over 0.1 eV above the path's largest.", "zero_point_terms": "They are harmonic, from the vibrations of 12 atoms at and around the reacting bonds, with all the others held.", "warnings": "The optimiser's points go through the program's interface for dynamics, which can warn of a trajectory's energy whenever the search jumps to an unrelated structure. A real change of electronic state at a given structure shows against its single point, and is then listed as a doubt."}, "known_errors": ["This sort missed our check against the temperatures at which chlorosilanes begin to exchange Cl for F on fluoride powders, which tests only an order. Over 14 cases, the path's highest point over the free reagent in r²SCAN+rVV10 put 16 of 22 like pairs (73%) in the measured order, where the mark was 75% and chance gives 50%. No other reagent or sort of surface was tested. Si(CH₃)₄, which doesn't react, lay above SiCl₄ on 5 of the 5 fluorides that have both values, where the mark was 5 of 6. No single step's measured barrier was found.", "A search with twice the effort and another seed led DFT to a highest saddle or a product over 0.1 eV lower in 8 of 28 repeated cases (by up to 1.19 eV), and to another sort of outcome in 3. On bare oxides alone, it found a lower one in 4 of 7. A finer k-mesh changed 14 cases' energies by 0.003 eV on average (0.4% of their mean size), and by at most 0.01.", "Molecules and crystals passed our check of the changes between like cases, against measured or tabulated enthalpies, which include the vibrations that these energies lack. r²SCAN+rVV10's mean errors, with their shares of the enthalpies' mean size, were 0.17 eV (5%) for 19 sublimations of halides, 0.10 eV (9%) for 13 gaseous dimers and adducts, 0.31 eV (33%) for 9 gas reactions that each exchange two to four F for Cl (half of it from InF₃ alone) and 0.33 eV (35%) for 4 reactions that form gaseous acetylacetonates. In the first two groups its values mostly lie above the enthalpies. On r²SCAN+rVV10's structures the four shares were 4, 8, 50 and 52% in HSE06-D3(BJ); 11, 10, 39 and 46% in rev-vdW-DF2; 43, 42, 41 and 53% in RPBE; 4, 5, 35 and 24% in ωB97M-V.", "Energies are electronic ones, extrapolated to no smearing, with no zero-point, thermal or entropy terms and no spin–orbit coupling. They hold for this slab and coverage, and the slab's size wasn't varied for this case."], "reacting_bonds": {"site_and_mechanism": "Si goes to a bridging F of the same Ga atom", "bonds_to_form": ["H141–Ga125", "Si137–F129"], "bonds_to_break": ["Si137–H141"], "bonds_free_to_break_or_stay": ["F129–Ga125"]}, "outcome": "One saddle was found on the path. The step's largest rise is from the path's end to the products apart.", "values": [{"quantity": "barrier", "definition": "The energy of the saddle less that of the path's start.", "eV": {"r²SCAN+rVV10": 0.47, "HSE06-D3(BJ)": 0.41, "rev-vdW-DF2": 0.47, "RPBE": 0.53, "ωB97M-V": 0.51}, "agreement": "The slab's 4 methods with dispersion span 0.10 eV, or 21% of r²SCAN+rVV10's value.", "zero_point_term_to_add_eV": {"r²SCAN+rVV10": 0.0}}, {"quantity": "saddle's energy from the gas", "definition": "The energy of the saddle less that of the reactants apart. It's negative where the saddle lies below the gas's level.", "eV": {"r²SCAN+rVV10": -0.18, "HSE06-D3(BJ)": -0.21, "rev-vdW-DF2": -0.06, "RPBE": 0.51, "ωB97M-V": -0.07}, "agreement": "The slab's 4 methods with dispersion agree on the sign, and span 0.15 eV, or 83% of r²SCAN+rVV10's value. RPBE, without dispersion, has the opposite sign to r²SCAN+rVV10.", "zero_point_term_to_add_eV": {"r²SCAN+rVV10": 0.07}}, {"quantity": "reverse barrier", "definition": "The energy of the saddle less that of the path's end.", "eV": {"r²SCAN+rVV10": 0.88, "HSE06-D3(BJ)": 0.87, "rev-vdW-DF2": 0.9, "RPBE": 1.0, "ωB97M-V": 1.01}, "agreement": "The slab's 4 methods with dispersion span 0.14 eV, or 16% of r²SCAN+rVV10's value.", "zero_point_term_to_add_eV": {"r²SCAN+rVV10": -0.02}}, {"quantity": "largest rise", "definition": "Each method's own largest rise from one state to a later one, between the reactants and the products, among the states that it calculated. In r²SCAN+rVV10 it's from the path's end to the products apart.", "eV": {"r²SCAN+rVV10": 0.87, "HSE06-D3(BJ)": 0.76, "rev-vdW-DF2": 0.62, "RPBE": 0.53, "ωB97M-V": 0.85}, "agreement": "The slab's 4 methods with dispersion span 0.25 eV, or 29% of r²SCAN+rVV10's value.", "zero_point_term_to_add_eV": {"r²SCAN+rVV10": -0.05}}, {"quantity": "adsorption energy", "definition": "The energy of the path's start less that of the reactants apart. It's negative where the gas binds, before it reacts. Only places near the reacting sites were searched.", "eV": {"r²SCAN+rVV10": -0.64, "HSE06-D3(BJ)": -0.62, "rev-vdW-DF2": -0.53, "RPBE": -0.02, "ωB97M-V": -0.59}, "agreement": "The slab's 4 methods with dispersion agree on the sign, and span 0.11 eV, or 17% of r²SCAN+rVV10's value.", "zero_point_term_to_add_eV": {"r²SCAN+rVV10": 0.07}}, {"quantity": "reaction energy", "definition": "The energy of the products apart less that of the reactants apart. It's negative where the step releases energy. The surface after was relaxed from this path's end, and may not be in its lowest form.", "eV": {"r²SCAN+rVV10": -0.19, "HSE06-D3(BJ)": -0.32, "rev-vdW-DF2": -0.33, "RPBE": -0.44, "ωB97M-V": -0.23}, "agreement": "The slab's 4 methods with dispersion agree on the sign, and span 0.14 eV, or 74% of r²SCAN+rVV10's value. RPBE, without dispersion, has the same sign as r²SCAN+rVV10.", "zero_point_term_to_add_eV": {"r²SCAN+rVV10": 0.04}}, {"quantity": "reaction energy before anything leaves", "definition": "The energy of the path's end less that of the reactants apart.", "eV": {"r²SCAN+rVV10": -1.06, "HSE06-D3(BJ)": -1.08, "rev-vdW-DF2": -0.95, "RPBE": -0.49, "ωB97M-V": -1.08}, "agreement": "The slab's 4 methods with dispersion agree on the sign, and span 0.13 eV, or 12% of r²SCAN+rVV10's value. RPBE, without dispersion, has the same sign as r²SCAN+rVV10.", "zero_point_term_to_add_eV": {"r²SCAN+rVV10": 0.09}}, {"quantity": "desorption energy of what leaves", "definition": "The energy of the products apart less that of the path's end. It includes the surface's relaxation afterwards, and no barrier to it was searched for.", "eV": {"r²SCAN+rVV10": 0.87, "HSE06-D3(BJ)": 0.76, "rev-vdW-DF2": 0.62, "RPBE": 0.04, "ωB97M-V": 0.85}, "agreement": "The slab's 4 methods with dispersion agree on the sign, and span 0.25 eV, or 29% of r²SCAN+rVV10's value. RPBE, without dispersion, has the same sign as r²SCAN+rVV10.", "zero_point_term_to_add_eV": {"r²SCAN+rVV10": -0.05}}, {"quantity": "reaction energy once the surface has settled", "definition": "The same equation's energy, with the surface after in the lowest form that a separate search found for the ligand on that atom. It was relaxed by DFT, at a cutoff of 570 eV throughout, and no path to it was calculated. This record's doubts don't cover that form. In that form, 2 of the surface's own F have gone to new sites, and that state's energy includes this, on which the methods can differ much.", "eV": {"r²SCAN+rVV10": -0.26, "rev-vdW-DF2": -0.5, "RPBE": -0.82, "HSE06-D3(BJ)": -0.51, "ωB97M-V": -0.29}, "agreement": "The slab's 4 methods with dispersion agree on the sign, and span 0.25 eV, or 96% of r²SCAN+rVV10's value. RPBE, without dispersion, has the same sign as r²SCAN+rVV10."}], "rate_constants": {"about": "log₁₀ of rates in s⁻¹ over one saddle at one site, by harmonic transition-state theory. Each takes its method's energies, and r²SCAN+rVV10's quantum vibrations of the atoms that the zero-point terms cover, with those under 50 cm⁻¹ raised to that. The spread is that of the methods with dispersion. It isn't the whole error, since tunnelling, other paths, anharmonic motion and the other atoms' entropy are left out. None is given where a barrier is too low for the theory, or from a molecule that the method binds by under 3kT. They haven't been checked against measurements, and aren't rates of growth or etching.", "tables": [{"of": "From the gas over the saddle. It's for a free site and an ideal gas at 1 Torr, and holds while adsorbed molecules mostly desorb again. None is given where they would mostly fill the site.", "rates": [{"celsius": 150, "log10_per_second": {"r²SCAN+rVV10": 3.9, "HSE06-D3(BJ)": 4.3, "rev-vdW-DF2": 2.5, "RPBE": -4.2, "ωB97M-V": 2.7}, "spread_in_decades": 1.8}, {"celsius": 250, "log10_per_second": {"r²SCAN+rVV10": 3.7, "HSE06-D3(BJ)": 4.0, "rev-vdW-DF2": 2.6, "RPBE": -2.9, "ωB97M-V": 2.7}, "spread_in_decades": 1.4}, {"celsius": 350, "log10_per_second": {"r²SCAN+rVV10": 3.6, "HSE06-D3(BJ)": 3.8, "rev-vdW-DF2": 2.6, "RPBE": -1.9, "ωB97M-V": 2.8}, "spread_in_decades": 1.2}]}, {"of": "From the path's start over the saddle. The molecule can desorb instead, so this doesn't rank gases by how readily they react. Another stretch of the step rises by more than this barrier, so the whole step can be slower.", "rates": [{"celsius": 150, "log10_per_second": {"r²SCAN+rVV10": 7.0, "HSE06-D3(BJ)": 7.6, "rev-vdW-DF2": 6.9, "RPBE": null, "ωB97M-V": 6.4}, "spread_in_decades": 1.2}, {"celsius": 250, "log10_per_second": {"r²SCAN+rVV10": 8.1, "HSE06-D3(BJ)": 8.6, "rev-vdW-DF2": 8.0, "RPBE": null, "ωB97M-V": 7.6}, "spread_in_decades": 1.0}, {"celsius": 350, "log10_per_second": {"r²SCAN+rVV10": 8.8, "HSE06-D3(BJ)": 9.2, "rev-vdW-DF2": 8.7, "RPBE": null, "ωB97M-V": 8.4}, "spread_in_decades": 0.8}]}, {"of": "Backwards from the path's end over the saddle. The molecule can desorb instead, so this doesn't rank gases by how readily they react.", "rates": [{"celsius": 150, "log10_per_second": {"r²SCAN+rVV10": 2.1, "HSE06-D3(BJ)": 2.2, "rev-vdW-DF2": 1.9, "RPBE": null, "ωB97M-V": 0.6}, "spread_in_decades": 1.6}, {"celsius": 250, "log10_per_second": {"r²SCAN+rVV10": 4.1, "HSE06-D3(BJ)": 4.2, "rev-vdW-DF2": 3.9, "RPBE": null, "ωB97M-V": 2.9}, "spread_in_decades": 1.3}, {"celsius": 350, "log10_per_second": {"r²SCAN+rVV10": 5.4, "HSE06-D3(BJ)": 5.5, "rev-vdW-DF2": 5.3, "RPBE": null, "ωB97M-V": 4.4}, "spread_in_decades": 1.1}]}]}, "states": {"about": "All of these are r²SCAN+rVV10's, unless a key names another method. An atom's number is its place in the cell, and a bonded neighbour is any atom within about 1.3 times the sum of the covalent radii, which at a saddle can be a mere contact. Energies count from the surface before the step, with any arriving gas far away. An imaginary wavenumber is from DFT's curvature along a direction that the optimiser's model gave, so its size is a lower limit. Stiff vibrations are the harmonic ones above 1300 cm⁻¹, of the atoms around the reacting bonds alone. A slab's gap and edges are those of the whole thin slab at its k-points, surface states and underside included, so they aren't the material's own. Where a molecule has no bound empty level, its LUMO is a state of its box. The dipole is the whole cell's, and is positive where its positive end is on top.", "in_order": [{"state": "the surface before the step", "is": "a minimum", "lengths_Å": {"F129–Ga125": 1.98}, "bonded_neighbours_Å": {"Ga125": "O102 1.85, O116 1.87, F109 1.93, F131 1.94, F129 1.98", "F129": "Ga126 1.97, Ga125 1.98"}, "bader_charges_e": {"Ga125": 2.11, "F129": -0.74}, "gap_eV": {"r²SCAN+rVV10": 3.34, "HSE06-D3(BJ)": 4.58}, "band_edges_from_the_vacuum_eV": {"r²SCAN+rVV10": {"highest_filled": -8.92, "lowest_empty": -5.59}, "HSE06-D3(BJ)": {"highest_filled": -9.83, "lowest_empty": -5.24}}, "dipole_e_Å": 0.0}, {"state": "the arriving gas", "is": "a molecule of SiH₄", "lengths_Å": {"Si137–H141": 1.48}, "stiff_vibrations_per_cm": [2239, 2243, 2244, 2244], "bonded_neighbours_Å": {"Si137": "H141 1.48, H140 1.48, H138 1.48, H139 1.48", "H141": "Si137 1.48"}, "bader_charges_e": {"Si137": 2.77, "H141": -0.69}, "homo_lumo_gap_eV": {"r²SCAN+rVV10": 8.81, "HSE06-D3(BJ)": 9.0}}, {"state": "the path's start", "is": "a minimum", "energy_eV": -0.64, "lengths_Å": {"H141–Ga125": 1.82, "Si137–F129": 3.14, "Si137–H141": 1.53, "F129–Ga125": 2.1}, "stiff_vibrations_per_cm": [2097, 2259, 2289, 2307], "bonded_neighbours_Å": {"Ga125": "H141 1.82, O102 1.88, O116 1.89, F109 1.95, F131 1.98, F129 2.10", "F129": "Ga126 1.89, Ga125 2.10", "Si137": "H139 1.47, H138 1.47, H140 1.48, H141 1.53", "H141": "Si137 1.53, Ga125 1.82"}, "bader_charges_e": {"Ga125": 2.05, "F129": -0.76, "Si137": 2.79, "H141": -0.65, "sum over the atoms from the gas": 0.15}, "gap_eV": {"r²SCAN+rVV10": 3.37, "HSE06-D3(BJ)": 4.62}, "dipole_e_Å": 0.39}, {"state": "the saddle", "is": "a saddle", "energy_eV": -0.18, "lengths_Å": {"H141–Ga125": 1.61, "Si137–F129": 1.92, "Si137–H141": 1.72, "F129–Ga125": 2.89}, "angles_deg": {"Si137–H141–Ga125": 149, "F129–Ga125–H141": 49, "H141–Si137–F129": 73, "Ga125–F129–Si137": 81}, "imaginary_wavenumber_per_cm": 213, "stiff_vibrations_per_cm": [1879, 2187, 2258, 2313], "bonded_neighbours_Å": {"Ga125": "H141 1.61, O116 1.83, O102 1.88, F131 2.02, F109 2.03", "F129": "Ga126 1.86, Si137 1.92", "Si137": "H139 1.47, H140 1.47, H138 1.49, H141 1.72, F129 1.92", "H141": "Ga125 1.61, Si137 1.72"}, "bader_charges_e": {"Ga125": 1.9, "F129": -0.82, "Si137": 2.85, "H141": -0.5}, "gap_eV": {"r²SCAN+rVV10": 3.33, "HSE06-D3(BJ)": 4.25}, "dipole_e_Å": 0.24}, {"state": "the path's end", "is": "a minimum", "energy_eV": -1.06, "lengths_Å": {"H141–Ga125": 1.52, "Si137–F129": 1.68, "Si137–H141": 4.35, "F129–Ga125": 4.21}, "stiff_vibrations_per_cm": [2080, 2272, 2307, 2329], "bonded_neighbours_Å": {"Ga125": "H141 1.52, O116 1.84, O102 1.91, F109 2.12, F131 2.17", "F129": "Si137 1.68, Ga126 2.02", "Si137": "H138 1.47, H140 1.47, H139 1.47, F129 1.68", "H141": "Ga125 1.52"}, "bader_charges_e": {"Ga125": 1.75, "F129": -0.85, "Si137": 2.94, "H141": -0.3}, "gap_eV": {"r²SCAN+rVV10": 3.4, "HSE06-D3(BJ)": 4.65}, "dipole_e_Å": 0.48}, {"state": "the surface after the step", "is": "a minimum", "lengths_Å": {"H141–Ga125": 1.52}, "stiff_vibrations_per_cm": [2102], "bonded_neighbours_Å": {"Ga125": "H141 1.52, O116 1.84, O102 1.93, F109 2.12, F131 2.21", "H141": "Ga125 1.52"}, "bader_charges_e": {"Ga125": 1.74, "H141": -0.28}, "gap_eV": {"r²SCAN+rVV10": 3.4, "HSE06-D3(BJ)": 4.64}, "band_edges_from_the_vacuum_eV": {"r²SCAN+rVV10": {"highest_filled": -9.05, "lowest_empty": -5.66}, "HSE06-D3(BJ)": {"highest_filled": -9.96, "lowest_empty": -5.33}}, "dipole_e_Å": -0.12}, {"state": "the leaving gas", "is": "a molecule of SiH₃F", "lengths_Å": {"Si137–F129": 1.6}, "stiff_vibrations_per_cm": [2247, 2253, 2253], "bonded_neighbours_Å": {"F129": "Si137 1.60", "Si137": "H139 1.48, H140 1.48, H138 1.48, F129 1.60"}, "bader_charges_e": {"F129": -0.87, "Si137": 2.96}, "homo_lumo_gap_eV": {"r²SCAN+rVV10": 8.01, "HSE06-D3(BJ)": 8.6}}]}, "structures": {"about": "Positions in Å of the reacting groups and the atoms that hold them, with the vacuum along +z. The minima and saddles are r²SCAN+rVV10's. The slab is periodic in its plane, so two bonded atoms may be printed a cell apart.", "the path's start": "O102 4.33 0.03 13.70; F109 5.71 2.14 14.79; O116 2.84 2.13 14.86; Ga125 4.25 0.97 15.33; Ga126 7.35 -0.92 15.22; F129 5.92 -0.05 16.10; F131 2.82 -0.02 16.28; Si137 5.27 2.35 18.02; H138 4.36 3.13 18.87; H139 6.29 3.13 17.31; H140 5.87 1.21 18.75; H141 4.36 1.68 17.00", "the saddle": "O102 4.30 0.06 13.76; F109 5.74 2.07 14.81; O116 2.73 2.18 14.87; Ga125 4.08 1.05 15.35; Ga126 7.50 -0.99 15.25; F129 6.35 -0.29 16.53; F131 2.64 0.00 16.30; Si137 6.07 1.08 17.86; H138 5.11 1.89 18.65; H139 7.07 1.97 17.27; H140 6.54 0.05 18.80; H141 4.69 1.10 16.83", "the path's end": "O102 4.26 0.06 13.70; F109 5.76 2.13 14.78; O116 2.79 2.13 14.86; Ga125 4.10 0.95 15.39; Ga126 7.50 -1.07 15.23; F129 6.98 -1.59 17.11; F131 2.41 0.02 16.38; Si137 7.90 -2.11 18.41; H138 7.19 -3.27 18.96; H139 7.85 -0.95 19.32; H140 9.26 -2.37 17.93; H141 4.94 0.49 16.57"}, "run_times": ["search for a molecule's low forms with the learned potential OrbMol-v2, 2 runs (5 atoms): 13 to 14 s each on 8 vCPUs (AMD EPYC).", "search for the step's paths with the learned potential PET-MAD and D3(BJ) (141 atoms): 3,580 s on 16 vCPUs (Intel Xeon).", "r²SCAN+rVV10 relaxation, with the learned potential PET-MAD choosing the steps, 12 runs (136 to 141 atoms): 41 to 179 s each on 16 vCPUs (AMD EPYC, Intel Xeon).", "r²SCAN+rVV10 single point, with a search for lower electronic states, 15 runs (136 to 141 atoms): 69 to 223 s each on 16 vCPUs (AMD EPYC, AMD EPYC 9755, Intel Xeon, Intel Xeon 6975P-C, Intel Xeon Platinum 8488C).", "r²SCAN+rVV10 relaxation of a molecule in the DFT code, with the learned potential PET-MAD choosing the steps, 3 runs (5 atoms): 13 to 17 s each on 8 vCPUs (AMD EPYC).", "r²SCAN+rVV10 single point of a molecule in the DFT code, with a search for lower electronic states, 5 runs (5 atoms): 19 to 86 s each on 8 vCPUs (AMD EPYC, AMD EPYC 9755).", "r²SCAN+rVV10 search for saddles and their ends in the DFT code, with the learned potential PET-MAD choosing the steps (141 atoms): 1,767 s on 16 vCPUs (Intel Xeon).", "rev-vdW-DF2 single point of a molecule in the DFT code, with a search for lower electronic states, 4 runs (5 atoms): 16 to 39 s each on 8 vCPUs (AMD EPYC).", "RPBE single point of a molecule in the DFT code, with a search for lower electronic states, 4 runs (5 atoms): 11 to 17 s each on 8 vCPUs (AMD EPYC, Intel Xeon).", "HSE06-D3(BJ) single point of a molecule in the DFT code, with a search for lower electronic states, 4 runs (5 atoms): 16 to 42 s each on 8 vCPUs (AMD EPYC, Intel Xeon).", "ωB97M-V single point of a molecule in the DFT code, with a search for lower electronic states, 4 runs (5 atoms): 46 to 215 s each on 8 vCPUs (AMD EPYC, Intel Xeon).", "rev-vdW-DF2 single point, with a search for lower electronic states, 3 runs (136 atoms): 44 to 89 s each on 16 vCPUs (AMD EPYC).", "RPBE single point, with a search for lower electronic states, 3 runs (136 atoms): 32 to 56 s each on 16 vCPUs (AMD EPYC).", "HSE06-D3(BJ) single point, with a search for lower electronic states, 3 runs (136 atoms): 14 to 18 s each on one H200.", "ωB97M-V single point, with a search for lower electronic states (136 atoms): 35 s on one H100.", "rev-vdW-DF2 single points on 4 structures in the DFT code, with a search for lower electronic states (141 atoms): 247 s on 16 vCPUs (AMD EPYC).", "RPBE single points on 4 structures in the DFT code, with a search for lower electronic states (141 atoms): 337 s on 16 vCPUs (Intel Xeon).", "HSE06-D3(BJ) single points on 4 structures in the DFT code, with a search for lower electronic states (141 atoms): 71 s on one H100.", "ωB97M-V single points on 4 structures in the DFT code, with a search for lower electronic states (141 atoms): 135 s on one H100.", "r²SCAN+rVV10 force constants by finite differences in the DFT code, 5 runs (136 to 141 atoms): 405 to 1,346 s each on 16 vCPUs (AMD EPYC, Intel Xeon).", "r²SCAN+rVV10 force constants by finite differences in the DFT code, 2 runs (5 atoms): 64 to 81 s each on 8 vCPUs (AMD EPYC).", "search for bound states with the learned potential PET-MAD and D3(BJ) (141 atoms): 224 s on 16 vCPUs (Intel Xeon).", "ωB97M-V single point, with a search for lower electronic states, 2 runs (136 atoms): 30 to 46 s each on one H200.", "search for low forms with the learned potential PET-MAD and D3(BJ) (136 atoms): 869 s on 16 vCPUs (AMD EPYC).", "r²SCAN+rVV10 relaxation of a molecule in the DFT code, with the learned potential OrbMol-v2 choosing the steps, 2 runs (5 atoms): 27 to 37 s each on 16 vCPUs (AMD EPYC)."]}